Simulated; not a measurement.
{"material": "CoSb₂ with Zn on 2 of 8 Co sites and Sn on 2 of 16 Sb sites", "family": "alloyed compounds of solder joints and wire bonds", "design": {"compound": "CoSb2", "pad_additive": "Zn", "pad_percent": 20, "solder_additive": "Sn", "solder_percent": 10}, "formula": "Co3ZnSb7Sn", "started_from": "a structure of the plain compound from a list of calculated crystals, which a learned potential may have relaxed", "space_group_of_that_start": "P2_1/c", "method": "r²SCAN, at 0 K, with the cell and atoms relaxed and without spin–orbit coupling", "check_against_measurements": {"summary": "For plain compounds the change of volume passed its check against diffraction, where differences between two missed by 1.6 percentage points (root mean square, 106 crystals), or 2.1 for those of Fe and Co (19). So did an additive's effect on it in alloys without Fe or Co, missing by 0.8 in 10 series. The heat was compared with calorimetry on 52 crystals, and on 11 additions, whose effects it missed by 3.7 kJ for each mole of atoms, against a bar of 2.5, and the energy above rivals is unchecked.", "properties": {"change of volume": {"bar": "missed, with an error in an additive's effect of 1.01 percentage points in alloys with Fe or Co, the only ones that missed, against a bar of 1 and 1.7 for predicting no change", "least_change_taken_as_resolved": "2.2 percentage points"}, "heat of reaction": {"bar": "missed, with an error in a change of 11 kJ for each mole of atoms, against a bar of 8 and 27 for predicting no change", "least_change_taken_as_resolved": "11.1 kJ/mol of atoms"}}}, "warnings": "The compound is in the lowest of the ordered structures that were tried, which isn't always the one that is known, and it may form only when hot or under pressure. Most measured compounds of Cu, Ni, Fe and Co give out more heat than is calculated, so a positive heat needn't mean that one doesn't form. The rivals are the elements and a list of binary compounds, calculated in the same way, with no solid solutions or ternary compounds. Phonons aren't tested.", "volume_change_on_forming_from_the_solid_elements_percent": -12.19, "heat_of_formation_kJ_per_mole_of_atoms": -2.93, "energy_above_its_rivals_kJ_per_mole_of_atoms": 9.06, "rivals_lowest_mixture_by_shares_of_the_atoms": {"Sn": 0.043, "Co2Zn11": 0.098, "CoSb3": 0.778, "CoSn": 0.081}, "largest_move_of_an_atom_on_relaxing_angstrom": 0.33, "largest_strain_of_the_cells_shape_percent": 10.2, "passes_the_test_of_stability": false, "test_of_stability": "On relaxing, no atom moves by over 0.6 Å and the cell's shape strains by at most 12%. The crystal also lies at most 5 kJ for each mole of atoms above its rivals, or, if the compound without additives already lies above its own rivals, at most 5 kJ more than that.", "volume_cubic_angstrom_per_atom": 21.592, "density_g_per_cm3": 7.775, "structure_before_relaxing": {"cell_angstrom": [[6.9403, 0.0, 0.0], [3.4261, 8.616, 0.0], [3.4261, -1.1781, 8.5351]], "symbols": ["Co", "Co", "Co", "Zn", "Sb", "Sb", "Sb", "Sb", "Sb", "Sb", "Sb", "Sn", "Co", "Co", "Co", "Zn", "Sb", "Sb", "Sb", "Sb", "Sn", "Sb", "Sb", "Sb"], "fractional_positions": [[0.78459, 0.99404, 0.49316], [0.71541, 0.00684, 0.00596], [0.21541, 0.50596, 0.00684], [0.28459, 0.49316, 0.49404], [0.6679, 0.91184, 0.76808], [0.8321, 0.23192, 0.58816], [0.3321, 0.58816, 0.73192], [0.1679, 0.26808, 0.91184], [0.87139, 0.0667, 0.20771], [0.62861, 0.29229, 0.9333], [0.12861, 0.4333, 0.29229], [0.37139, 0.20771, 0.5667], [0.78459, 0.49404, 0.99316], [0.71541, 0.50684, 0.50596], [0.21541, 0.00596, 0.50684], [0.28459, 0.99316, 0.99404], [0.6679, 0.41184, 0.26808], [0.8321, 0.73192, 0.08816], [0.3321, 0.08816, 0.23192], [0.1679, 0.76808, 0.41184], [0.87139, 0.5667, 0.70771], [0.62861, 0.79229, 0.4333], [0.12861, 0.9333, 0.79229], [0.37139, 0.70771, 0.0667]]}, "structure_after_relaxing": {"cell_angstrom": [[7.6826, 0.0323, 0.0341], [3.8287, 8.2973, -0.258], [3.8225, -1.3868, 8.2088]], "symbols": ["Co", "Co", "Co", "Zn", "Sb", "Sb", "Sb", "Sb", "Sb", "Sb", "Sb", "Sn", "Co", "Co", "Co", "Zn", "Sb", "Sb", "Sb", "Sb", "Sn", "Sb", "Sb", "Sb"], "fractional_positions": [[0.75655, 0.9986, 0.49794], [0.74947, 0.001, -0.00019], [0.2489, 0.50111, 0.0012], [0.25282, 0.50235, 0.49856], [0.68098, 0.92276, 0.77137], [0.85678, 0.21368, 0.5724], [0.37407, 0.57584, 0.72521], [0.13346, 0.30639, 0.92699], [0.82342, 0.07388, 0.22627], [0.64091, 0.28945, 0.929], [0.12203, 0.42677, 0.27756], [0.36638, 0.1965, 0.57033], [0.74813, 0.49864, 1.00491], [0.74707, 0.49988, 0.49739], [0.2473, -0.00173, 0.49893], [0.25347, 0.99945, 0.99857], [0.67611, 0.42264, 0.27482], [0.85618, 0.71166, 0.07179], [0.37478, 0.07589, 0.22669], [0.13694, 0.80151, 0.42639], [0.82196, 0.57004, 0.72675], [0.64056, 0.78996, 0.42941], [0.12423, 0.92829, 0.77539], [0.36754, 0.69544, 0.0723]]}, "additives_sites": "One ordered arrangement, the lowest that the learned potential PET-MAD found on relaxing candidates. It also gave the starting volume.", "run_times": ["search of arrangements with the learned potential PET-MAD (24 atoms): 81 s on 16 vCPUs (Intel Xeon).", "r²SCAN relaxation of the cell (24 atoms): 3,449 s on 16 vCPUs (AMD EPYC).", "r²SCAN relaxation of the cell (24 atoms): 302 s on 60 vCPUs (AMD EPYC).", "r²SCAN bands in the DFT code (24 atoms): 74 s on 60 vCPUs (AMD EPYC)."]}